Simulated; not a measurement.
{"formula": "CsUNpO6", "space_group": "Imma", "property": "relaxed structure and formation energy", "method": {"name": "r²SCAN+U (U = 1 eV on uranium and 1 eV on Np)", "program": "dft", "known_error": "On 18 oxides and halides of Np and Pu in our tests, each left out of the fit of its elements' energies, it missed measured formation enthalpies by 0.04 eV per atom on average, but, partly against estimated enthalpies, it put some halides 0.05 to 0.27 too low."}, "notes": ["A learned potential took the relaxation's first steps, and DFT finished it. No distortion of lower symmetry was looked for, except any that an order of spins or orbitals brings, so the crystal may be unstable against one.", "The values with spin–orbit coupling rest on a further run, with no atom moved and the spins started along c. All the others leave it out.", "The hull is built from a list of measured and predicted phases of these elements, in the same method. Most of those were relaxed by a learned potential and then loosely by DFT, which in a few left the potential's cell as it was.", "The energies of the metals with a U, and of O₂, F₂ and Cl₂, each have a shift that is fitted to measured formation enthalpies.", "A label such as O1 counts that element's sites, in the structure's order.", "The formation energy is relative to bcc Cs, uranium's fitted energy, Np's fitted energy and O₂'s fitted energy.", "Our list of phases has no other structure of this formula, so none was compared.", "The moments on neptunium are the spins alone, without the orbital moment, which opposes the spin and is usually as large or larger. The real moments on neptunium, and their order, may be quite different, or they may vanish.", "Uranium and neptunium have no stable isotopes, so this crystal is radioactive.", "Its gap is called direct or indirect in the zone of the magnetic cell, which is twice as large as the crystal's primitive cell and folds its bands.", "The formation energy isn't corrected for spin–orbit coupling.", "In our tests on UO₂, CeO₂ and CeF₃, the gap in r²SCAN+U was about 1 to 3 eV too narrow (against the measured gaps in Chen and Kaltsoyannis, J. Phys. Chem. C 126, 11426, 2022; Lukens et al., Chemical Science, 2023; and Itoh et al., Journal of Luminescence, 2009).", "With spin–orbit coupling a gap in r²SCAN+U is usually too narrow, so it needn't be nearer the real one than the gap without.", "r²SCAN+U can choose the wrong magnetic order, or give one to a crystal that really has none."], "caution": "Some of these results are doubtful; see the notes after them.", "structure": {"cell": {"a": 7.789, "b": 7.96, "c": 11.255}, "sites": [["Cs", "4e", 0, 0.25, 0.6197], ["U", "4a", 0, 0, 0], ["Np", "4c", 0.25, 0.25, 0.25], ["O", "4e", 0, 0.25, 0.3183], ["O", "4e", 0, 0.25, 0.9363], ["O", "16j", 0.1885, 0.0578, 0.1217]], "relaxed_in": "r²SCAN+U (U = 1 eV on uranium and 1 eV on Np)", "before_relaxation": {"source": "a calculated one from the Alexandria database", "space_group": "Imma", "cell": {"a": 7.898, "b": 7.961, "c": 11.223}, "sites": [["Cs", "4e", 0, 0.25, 0.6231], ["U", "4a", 0, 0, 0], ["Np", "4c", 0.25, 0.25, 0.25], ["O", "4e", 0, 0.25, 0.314], ["O", "4e", 0, 0.25, 0.9344], ["O", "16j", 0.1898, 0.0596, 0.1238]]}}, "values": {"formation_energy_eV_per_atom": -3.056, "energy_above_hull_meV_per_atom": 34, "band_gap_eV": 1.51, "gap_is_direct": false, "least_direct_gap_eV": 1.55, "density_g_per_cm3": 6.7, "volume_Å3_per_atom": 19.39, "magnetic_order": "antiferromagnetic", "kind_of_order_is_decided_in_this_method": true, "net_moment_μB_per_formula_unit": 0.0, "band_gap_with_spin_orbit_eV": 1.16, "dimensions_of_bonding": 3, "is_polar": false, "nearest_neighbours_Å": {"U–O": 2.06, "Np–O": 2.09, "Cs–O": 3.39}, "neighbours": {"Cs": "18 O at 3.39 to 4.08 Å", "U": "6 O (4 at 2.06 and 2 at 2.12 Å) [UO₆ octahedron]", "Np": "6 O (2 at 2.09 and 4 at 2.16 Å) [NpO₆ octahedron]", "O1": "2 Np at 2.09 Å (137° apart) and 1 Cs at 3.39 Å", "O2": "2 U at 2.12 Å (140° apart) and 3 Cs (1 at 3.56 and 2 at 3.95 Å)", "O3": "1 U at 2.06 Å, 1 Np at 2.16 Å and 2 Cs at 3.45 and 3.95 Å"}, "shortest_distances_of_other_pairs_Å": {"Np–Np": 3.89, "U–Np": 3.96, "U–U": 3.98}, "lowest_mixture_of_other_formulas": [{"formula": "Cs4U5O17", "space_group": "Pbcn", "share_of_atoms": 0.578, "formation_energy_eV_per_atom": -3.033}, {"formula": "Np2O5", "space_group": "C2/c", "share_of_atoms": 0.233, "formation_energy_eV_per_atom": -3.232, "structure_is_from": "the Materials Project"}, {"formula": "Cs2Np2O7", "space_group": "C2/m", "share_of_atoms": 0.122, "formation_energy_eV_per_atom": -2.774, "structure_is_by_analogy": true}, {"formula": "NpO2", "space_group": "Fm-3m", "share_of_atoms": 0.067, "formation_energy_eV_per_atom": -3.662, "structure_is_from": "the Materials Project"}], "energy_above_that_mixture_meV_per_atom": 34}, "notes_on_the_results": {"notes": ["Through its 6 O, U shares corners with 2 U (U–O–U 140°) and 4 Np. Through its 6 O, Np shares corners with 4 U and 2 Np (Np–O–Np 137°). That count leaves out Cs.", "Occupations of the f shells' natural orbitals, out of 1 for each spin, with U = 1 eV on Np and 1 eV on uranium: U, 0.30, 0.29, 0.25, 0.14, 0.13 × 2, 0.00 in both spins; Np, majority 0.99, 0.98, 0.32, 0.25, 0.18, 0.10, 0.09 and minority 0.19, 0.17 × 2, 0.09, 0.08, 0.05, 0.00. These 5f orbitals are found without spin–orbit coupling, which would mix them, so the real states are combinations of them.", "The electrons with a U may settle in several states, and this is the lowest that a search found in this cell.", "Its band edges weren't searched for again with spin–orbit coupling, so its gap with that may be too wide."]}, "run_times": {"relaxation_and_ground_state": ["The learned potential PET-OMat, first guess at the structure, which DFT may not use (18 atoms): 15 s on 4 vCPUs (AMD EPYC).", "r²SCAN+U single point, 7 runs (18 atoms): from 23 s (3×3×3 k-mesh, light settings) to 2.2 min (3×3×3 k-mesh, spin-polarised) on 4 vCPUs (Intel Xeon), summing to 7.3 min.", "r²SCAN+U single point, 11 runs (spin-polarised): from 31 s (36 atoms, 15 k-points, light settings) to 4.2 min (36 atoms, 64 k-points) on 16 vCPUs (Intel Xeon), summing to 18 min.", "r²SCAN+U search for the lowest filling of the orbitals, 2 runs (spin-polarised, light settings): 71 s (36 atoms, 4 k-points) and 3.4 min (18 atoms, 2×2×2 k-mesh) on 4 vCPUs (Intel Xeon).", "r²SCAN+U relaxation (18 atoms, 72 k-points, spin-polarised, 7 steps): 4.3 min on 16 vCPUs (Intel Xeon).", "r²SCAN+U single point with band energies, 3 runs (36 atoms, spin-polarised): from 66 s (15 k-points, bands at 12 k-points) to 4.3 min (64 k-points, bands at 62 k-points) on 16 vCPUs (Intel Xeon), summing to 9.1 min.", "r²SCAN+U+SOC single point with band energies (36 atoms, 15 k-points, bands at 12 k-points): 17 min on 16 vCPUs (Intel Xeon).", "Together these used 14 vCPU-hours."]}}